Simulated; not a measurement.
{"formula": "Li3Pb2USe6", "space_group": "C2/m", "property": "refractive index and optical absorption", "method": {"name": "r²SCAN+rVV10 by independent particles, moved to HSE06's gap, without excitons, local fields, phonons or spin–orbit coupling", "program": "dft", "known_error": "We have no test on magnets, and in our tests on 54 other crystals with direct gaps over 1.2 eV, it missed the refractive index measured below the gap by 3% on average."}, "notes": ["In a magnet one shift for all transitions is crude, and those within an ion's own shell, which colour many such crystals, are missing. With Pb and uranium, spin–orbit coupling could lower the edge by anything from almost nothing to about 1.2 eV, and no value from this spectrum is corrected for that. If p, d or f levels of Pb and uranium form a band edge, spin–orbit coupling mixes them, which can brighten a weak or forbidden transition, though not one that parity forbids. r²SCAN+rVV10 misplaces the f levels of uranium, so the transitions from or to them are unreliable.", "Spin–orbit coupling, which is left out, splits a partly filled f shell, and may change the gap and this spectrum markedly.", "The onsets share the error of HSE06's gap. We have no test on such magnets, and in our tests on four magnetic dioxides of actinides HSE06 missed the measured gap by 0.3 eV on average.", "The remaining notes are on the crystal's structure and ground state.", "A partly filled 5f shell has several states in r²SCAN, and a calculation can end in one that is up to 0.1 eV per atom above the lowest, with another gap and another ranking of the magnetic orders.", "The ground state's moments on uranium are the spins alone, without the orbital moments that spin–orbit coupling brings. The real moments on uranium, and their order, may be quite different, or they may vanish.", "r²SCAN puts the filled 5f levels of uranium too high and the empty ones too low, so the real gap may be much wider than r²SCAN's.", "With spin–orbit coupling a gap in r²SCAN+rVV10 is usually too narrow, so it needn't be nearer the real one than the gap without.", "r²SCAN+rVV10 can choose the wrong magnetic order, or give one to a crystal that really has none."], "caution": "Some of these results are doubtful; see the notes after them.", "values": {"refractive_index_at_long_wavelengths": 2.87, "electronic_permittivity": 8.24, "refractive_index_at_589_nm": 3.32, "refractive_index_at_589_nm_by_polarisation": {"nearly perpendicular to the ab plane": 3.14, "along b": 3.36, "at 4° from a": 3.45}, "birefringence_at_long_wavelengths": 0.173, "birefringence_at_589_nm": 0.311, "abbe_number": null, "onset_of_direct_absorption_at_1_per_μm_eV": 1.77, "onset_above_band_gap_eV": 0.22, "onset_of_direct_absorption_at_10_per_μm_eV": 2.39, "direct_absorption_at_589_nm_per_μm": 3.8, "efficiency_of_an_ideal_solar_cell_0.5_μm_thick_by_direct_absorption_percent": 24.1}, "structure": {"cell": {"a": 7.249, "b": 12.706, "c": 6.807, "beta": 110.42}, "sites": [["Li", "2a", 0, 0, 0], ["Li", "4g", 0, 0.3472, 0], ["Pb", "4h", 0, 0.1698, 0.5], ["U", "2d", 0, 0.5, 0.5], ["Se", "4i", 0.2728, 0, 0.7498], ["Se", "8j", 0.2376, 0.3483, 0.7629]], "relaxed_in": "r²SCAN+rVV10", "starting_structure": "a calculated one from the Alexandria database"}, "ground_state": {"method": "r²SCAN+rVV10", "program": "dft", "energy_above_hull_meV_per_atom": 8, "magnetic_order": "antiferromagnetic"}, "notes_on_the_results": {"notes": ["Every transition is moved up by 0.50 eV, which makes the least direct gap 1.55 eV, as in HSE06. That is also its band gap.", "The transition across r²SCAN+rVV10's least direct gap is forbidden or nearly so: its Kane energy 2|p|²/m is under 0.01 eV. The first transition at that point whose mean Kane energy is 1 eV or more lies 2.26 eV higher.", "The polarisations' onsets lie close together: their spread, from where one reaches 1 per μm to where all do, is 0.05 eV.", "Up to 9 eV, the mean ε₂, smoothed by 0.1 eV, has peaks of 5.3 at 2.9 eV and 16 at 4.7 eV.", "Light of 589 nm lies above the direct gap, so the index there is the real part of a complex one, which we haven't tested and which can change fast with the wavelength. The mean index rises by 0.2442 from 656 to 486 nm, for an Abbe number of 9.5, which doesn't count, since the crystal absorbs at or near those wavelengths.", "Sunlight (AM1.5G) offers 27.2 mA/cm² above the band gap of 1.55 eV, of which a film 500 nm thick on a mirror, with no reflection at its front, absorbs 21.0. With only the radiative loss of a perfect absorber with that gap, a film's efficiency would be 24.1%.", "The remaining notes are on the crystal's structure and ground state.", "The ground state's band edges weren't searched for again with spin–orbit coupling, so its gap with that may be too wide."]}, "run_times": {"this_property": ["HSE06 single point with band energies, 2 runs (24 atoms, 12 k-points, bands at 8 k-points, spin-polarised): 17 to 19 min each on 16 vCPUs (AMD EPYC).", "PBEsol+U single point, 2 runs (24 atoms, 9 k-points, spin-polarised): 60 s to 2.2 min each on 4 vCPUs (Intel Xeon).", "PBEsol+U search for the lowest filling of the orbitals (24 atoms, 9 k-points, spin-polarised, light settings): 9.0 min on 4 vCPUs (Intel Xeon).", "r²SCAN+rVV10 single point with independent-particle optics, 2 runs (24 atoms, 75 k-points, spin-polarised): 57 s (1 k-point for the optics, 60 empty bands) and 74 min (132 empty bands, k·p interpolation between the k-points) on 16 vCPUs.", "Together these used 30 vCPU-hours."]}}